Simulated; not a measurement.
{"series": "Co(CH3CH(CH3)NC(CH2)NCH(CH3)CH3)* → Co* + CH3CH(CH3)NC(CH2)NCH(CH3)CH3*, on the clean faces of conductors", "what_changes": "the face", "about": "These values are gathered from the members' own records, and the series may have further members that aren't given here. A pair of members is compared in the methods that have both. The methods disagree on it if two put it in opposite orders, each by more than any stated margin, and it's otherwise too close to tell if one is within that margin. Signs are counted likewise. A percentage is null where the mean size is within the margin. Agreement between methods doesn't show that they're right.", "quantities": [{"quantity": "the reaction's energy, in eV", "methods_and_checks": ["Plane-wave PAW DFT. rev-vdW-DF2 made the structures and vibrations, from starts that learned potentials proposed, and r²SCAN+rVV10, optB88-vdW and RPBE are single points on those structures. optB88-vdW is close kin to rev-vdW-DF2, so their agreement shows little, and RPBE has no dispersion, so it binds large fragments too weakly. A star marks what is adsorbed. Each fragment is alone in its cell on a clean face, where a film that grows is crowded and rough. Energies are electronic, with no zero-point energy unless they say so. Against 9 binding energies of H, O and small molecules on Ru, Rh and Ir, derived from measurements, the mean absolute error was 0.33 eV (29% of the mean size) in rev-vdW-DF2, 0.49 (43%) in r²SCAN+rVV10, 0.33 (29%) in optB88-vdW and 0.29 (25%) in RPBE. In rev-vdW-DF2, all of them were too strong. RPBE's error is mostly that of NH₃ and two alkanes, which it binds too weakly or not at all. In rev-vdW-DF2, 7 differences between them of over 0.2 eV (0.61 on average) were 25% off, and 100% had the right sign. So rev-vdW-DF2 missed our pass mark (0.2 eV and 25%, with differences under 50% off and 85% right in sign). Trends between faces are barely tested. No measured case had a halogen, a precursor or a large ligand, or was on Mo or a compound. In all 26 whole reactions that were checked against tabulated enthalpies (of metal halides, carbonyls and RuO₄), all four methods put the way from the gaseous precursor to the film too far uphill, by a mean 1.6 to 1.9 eV a molecule (47% to 57% of the mean size). Their spread doesn't show this error, and how it's shared among the steps is unknown."], "members": [{"member": "CoSi₂(110)", "rev-vdW-DF2": -0.47, "r²SCAN+rVV10": -0.56, "optB88-vdW": -0.44, "RPBE": -0.36}, {"member": "CoSi₂(111)", "rev-vdW-DF2": -0.18, "r²SCAN+rVV10": -0.3, "optB88-vdW": -0.28, "RPBE": -0.2}], "agreement": {"margin": 0.05, "all methods but RPBE": {"on_each_member's_sign": {"agree": 2, "disagree": 0}, "on_each_pair's_order": {"agree": 1, "disagree": 0}}, "all methods": {"on_each_member's_sign": {"agree": 2, "disagree": 0}, "on_each_pair's_order": {"agree": 1, "disagree": 0}}, "r²SCAN+rVV10 against rev-vdW-DF2": {"on_each_member's_sign": {"agree": 2, "disagree": 0}, "on_each_pair's_order": {"agree": 1, "disagree": 0}, "mean_difference": -0.105, "mean_absolute_difference_as_percent_of_the_mean_size": 32.3, "mean_absolute_difference_in_changes_between_members_as_percent_of_their_mean_size": 10.3}, "optB88-vdW against rev-vdW-DF2": {"on_each_member's_sign": {"agree": 2, "disagree": 0}, "on_each_pair's_order": {"agree": 1, "disagree": 0}, "mean_difference": -0.035, "mean_absolute_difference_as_percent_of_the_mean_size": 20.0, "mean_absolute_difference_in_changes_between_members_as_percent_of_their_mean_size": 44.8}, "RPBE against rev-vdW-DF2": {"on_each_member's_sign": {"agree": 2, "disagree": 0}, "on_each_pair's_order": {"agree": 1, "disagree": 0}, "mean_difference": 0.045, "mean_absolute_difference_as_percent_of_the_mean_size": 20.0, "mean_absolute_difference_in_changes_between_members_as_percent_of_their_mean_size": 44.8}}}, {"quantity": "the barrier, as the rise from the reactants to the highest of them, the top and the products, in eV", "methods_and_checks": ["Plane-wave PAW DFT. rev-vdW-DF2 made the structures and vibrations, from starts that learned potentials proposed, and r²SCAN+rVV10, optB88-vdW and RPBE are single points on those structures. optB88-vdW is close kin to rev-vdW-DF2, so their agreement shows little, and RPBE has no dispersion, so it binds large fragments too weakly. A star marks what is adsorbed. Each fragment is alone in its cell on a clean face, where a film that grows is crowded and rough. Energies are electronic, with no zero-point energy unless they say so. Against 15 barriers of small molecules on Ru, Rh, Ir and NiAl, derived from measurements (three are those of functionals that match molecular beams, one of them RPBE), the mean absolute error was 0.41 eV (46% of the mean size) in rev-vdW-DF2, 0.50 (55%) in r²SCAN+rVV10, 0.35 (39%) in optB88-vdW and 0.16 (18%) in RPBE. On average rev-vdW-DF2 put the 7 from the gas 0.56 eV (77%) too low, the 5 splittings on the surface 0.29 eV (31%) too low and the 3 recombinations 0.28 eV (22%) too high. In rev-vdW-DF2, 29 differences between them of over 0.2 eV (0.87 on average) were 58% off, and 86% had the right sign. So rev-vdW-DF2 missed our pass mark (0.2 eV and 25%, with differences under 50% off and 85% right in sign). RPBE met it. Trends between faces are barely tested. No measured case had a halogen, a precursor or a large ligand, or was on Mo or a silicide. In all 26 whole reactions that were checked against tabulated enthalpies (of metal halides, carbonyls and RuO₄), all four methods put the way from the gaseous precursor to the film too far uphill, by a mean 1.6 to 1.9 eV a molecule (47% to 57% of the mean size). Their spread doesn't show this error, and how it's shared among the steps is unknown."], "members": [{"member": "CoSi₂(110)", "note": "On a rigid slab the saddle has no imaginary mode, so its lowest one is left out of the rates. ", "rev-vdW-DF2": 0.87, "r²SCAN+rVV10": 1.06, "optB88-vdW": 0.74, "RPBE": 0.55}, {"member": "CoSi₂(111)", "note": "The saddle's mode hardly changes the reacting Co–C distance, so it's mainly another motion, such as a turn, a slide or an approach to the slab. On a rigid slab the saddle has no imaginary mode, so its lowest one is left out of the rates.", "rev-vdW-DF2": 1.24, "r²SCAN+rVV10": 1.47, "optB88-vdW": 1.12, "RPBE": 0.77}], "agreement": {"margin": 0.05, "all methods but RPBE": {"on_each_member's_sign": {"agree": 2, "disagree": 0}, "on_each_pair's_order": {"agree": 1, "disagree": 0}}, "all methods": {"on_each_member's_sign": {"agree": 2, "disagree": 0}, "on_each_pair's_order": {"agree": 1, "disagree": 0}}, "r²SCAN+rVV10 against rev-vdW-DF2": {"on_each_member's_sign": {"agree": 2, "disagree": 0}, "on_each_pair's_order": {"agree": 1, "disagree": 0}, "mean_difference": 0.21, "mean_absolute_difference_as_percent_of_the_mean_size": 19.9, "mean_absolute_difference_in_changes_between_members_as_percent_of_their_mean_size": 10.8}, "optB88-vdW against rev-vdW-DF2": {"on_each_member's_sign": {"agree": 2, "disagree": 0}, "on_each_pair's_order": {"agree": 1, "disagree": 0}, "mean_difference": -0.125, "mean_absolute_difference_as_percent_of_the_mean_size": 11.8, "mean_absolute_difference_in_changes_between_members_as_percent_of_their_mean_size": 2.7}, "RPBE against rev-vdW-DF2": {"on_each_member's_sign": {"agree": 2, "disagree": 0}, "on_each_pair's_order": {"agree": 1, "disagree": 0}, "mean_difference": -0.395, "mean_absolute_difference_as_percent_of_the_mean_size": 37.4, "mean_absolute_difference_in_changes_between_members_as_percent_of_their_mean_size": 40.5}}}]}